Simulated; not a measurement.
{"property": "formation energy and charge levels of a defect in a 2D semiconductor or insulator", "host": "monolayer WS₂ (2H) under 2% biaxial tension", "formula": "WS2", "defect": "Sb on a site of S", "symbol": "Sb_S", "series": ["Atoms on a site of S, in monolayer WS₂ under 2% biaxial tension, with what is put in changing", "Sb_S in monolayer WS₂, with the biaxial strain changing"], "method": "Plane-wave PAW DFT in our DFT code, on a free-standing monolayer that repeats only in its plane, with no symmetry and no vibrations. r²SCAN+rVV10 made 61 rough relaxations in a cell of 48 sites at one k-point, from different sites, remade bonds, random moves and net spins, and from the lowest neutral shapes among 120 relaxations in a learned potential. The search had no starts from the learned potential PET-MAD. In 3,051 other cases its starts gave a neutral form over 0.1 eV (4% of a typical gap) below the other first starts' in 1.0%, and such a form of another defect in 2.4%. That test covered only neutral states. r²SCAN+rVV10 relaxed the lowest few at each charge in the main cell of 108 sites at Γ, and HSE06, which has no dispersion here, relaxed the lowest few of those, and each charge's shape at the next. r²SCAN+rVV10 also tried HSE06's lowest. rev-vdW-DF2 relaxed only r²SCAN+rVV10's lowest, or failing that HSE06's. Each of these three functionals has its own lattice, which is strained and held. Forces were brought under 0.025 eV/Å. The charges from −2 to +2 were tried. The screened hybrid is a single point on HSE06's structure. It is r²SCAN with a share of exact exchange that follows the sheet's calculated screening, from 6% at short range to 100% at long range. Spin–orbit coupling is only in the values that name it, which are single points with any moment along the normal. Each listed charge's lowest state in the main cell was tested by our DFT code's search for lower electronic states. A charged cell is corrected to a lone defect by our own form of the dielectric-slab correction (after Komsa and others, Phys. Rev. X 4, 031044), with r²SCAN+rVV10's static polarisabilities and the far atoms' potentials.", "lab_check_and_known_error": "This kind missed its lab check for levels, sites and ionisation energies, and passed it for the type of doping. The levels were measured by tunnelling in Mo and W dichalcogenides on substrates, while these sheets are free, and are themselves uncertain by 0.1 to 0.35 eV. With spin–orbit shifts added, HSE06's one-electron levels missed 21 measured depths by 0.30 eV on average (14% of the gap, against a mark of 10%), mostly by being shallower, and ordered 87% of clearly different pairs rightly. Its charge transition levels missed 12 by 0.29 eV (15%), the screened hybrid's by 0.27 (14%), and both ordered only 55% rightly. HSE06 had the measured type of doping in 24 of 26 cases, and the site, shape or spin in 10 of 14, some of them measured on thicker crystals, and two hosts' ionisation energies missed by 3% on average. Before doubtful measurements were set aside those were 25 of 29, 10 of 15 and, for three hosts, 6%. No formation energy was checked against a measurement. In r²SCAN+rVV10, and mostly in Mo and W dichalcogenides, a cell about twice as large moved formation energies and levels by 0.02 eV on average (under 1% of the mean energy or gap), though a shallow carrier's can move by 0.2. In that functional VASP repeated 49 formation energies to 0.02 eV on average (0.7% of their mean size), and 99 levels to under 0.01 eV (0.3% of the gap). In 59 cases from across this kind, a search with three times the starts found an HSE06 state that was over 0.1 eV lower (4% of a typical gap) at 10 of 195 charges, by up to 0.85 eV, though at none in a Mo or W dichalcogenide.", "definitions": "A defect counts as named while its guests stay near their sites and no other atom leaves its own by most of a bond. Other defects of the same atoms, such as swaps, weren't searched in full. Charge transition levels are thermodynamic, between the lowest shapes and spins found at each charge, and include the weakly screened energy of charging a sheet in vacuum. Of the band gaps, only the screened hybrid's and G₀W₀'s have that energy too, so a level just beyond another method's edge (a negative depth) can be inside a free sheet's gap. The screened hybrid's depths can be a few tenths of an eV too large, as its gap is mostly wider than G₀W₀'s and lacks spin–orbit coupling. A substrate or a dielectric would narrow the gap, and make donors and acceptors shallower. A carrier spreads over the cell if its mean weight on the outer half of the atoms is over 60% of that on all. A charge that is only such a carrier isn't counted, and a method that doesn't hold a charge has no value for its levels. A defect that is positive at mid-gap acts as a donor, and one that is negative as an acceptor, while a neutral one may still be a deep trap. There two charges are given where a level lies within 0.1 eV, and a neutral defect's spread carrier counts as given up. The screening length is 2π times the in-plane polarisability. One-electron levels are Kohn–Sham eigenvalues above that method's valence band, aligned by the far atoms with no charge correction. They're among the ten bands on either side of the last filled one, less those that spread over the cell. Without spin or spin–orbit coupling each holds two electrons. HSE06's solid reservoirs have r²SCAN+rVV10's cells, which are scaled to its own minimum unless they hold layers, chains or molecules. In a limit that is rich in one of the host's elements, the monolayer sets the other's, and no further compound is considered. A method in which the monolayer is unstable against its elements has no such limits. Heights count from the bent sheet, and nearest atoms are in Å from the defect's middle, with z along the normal. Moments are Hirshfeld's. A small v is a vacancy.", "notes": ["At the charge +2, r²SCAN+rVV10 didn't hold a further hole at the defect.", "At the charge +1, HSE06 didn't hold a further hole at the defect.", "At the charge -2, r²SCAN+rVV10 didn't hold a further electron at the defect."], "host_values": {"lattice_constants_Å": {"HSE06": [3.222], "r²SCAN+rVV10": [3.233], "rev-vdW-DF2": [3.237]}, "bonds_in_HSE06_Å": {"W–S": [2.41]}, "band_gap_eV": {"HSE06": 1.87, "screened hybrid": 2.42, "r²SCAN+rVV10": 1.47, "rev-vdW-DF2": 1.45, "r²SCAN+rVV10 with spin–orbit coupling": 1.43}, "valence_band_from_the_vacuum_eV": {"HSE06": -6.02, "screened hybrid": -6.32, "r²SCAN+rVV10": -5.82, "rev-vdW-DF2": -5.87, "r²SCAN+rVV10 with spin–orbit coupling": -5.79}, "static_screening_length_in_r²SCAN+rVV10_Å": 39.2, "formation_energy_eV_per_formula_unit": {"HSE06": -2.7, "r²SCAN+rVV10": -2.51, "rev-vdW-DF2": -2.45}}, "formation_energy_when_neutral_eV": {"from solid Sb (R-3m) and α-S": {"HSE06": 2.8, "r²SCAN+rVV10": 2.81, "rev-vdW-DF2": 2.67}, "on the two limits": "They are lower bounds, since a guest's own compounds with the host's elements may form first, which can raise them by several eV.", "W-rich, with Sb from solid Sb (R-3m)": {"HSE06": 1.45, "r²SCAN+rVV10": 1.55, "rev-vdW-DF2": 1.44}, "S-rich, with Sb from solid Sb (R-3m)": {"HSE06": 2.8, "r²SCAN+rVV10": 2.81, "rev-vdW-DF2": 2.67}}, "charge_with_the_Fermi_level_at_mid_gap": {"HSE06": "-1", "screened hybrid": "-1", "r²SCAN+rVV10": "-1", "rev-vdW-DF2": "-1"}, "charges_stable_within_the_gap": {"HSE06": [0, -1], "screened hybrid": [0, -1]}, "charge_transition_levels": [{"transition": "(0/-1)", "from_the_vacuum_eV": {"HSE06": -5.4, "screened hybrid": -5.39, "r²SCAN+rVV10": -5.37, "rev-vdW-DF2": -5.38, "r²SCAN+rVV10 with spin–orbit coupling": -5.29}, "above_the_valence_band_eV": {"HSE06": 0.62, "screened hybrid": 0.93, "r²SCAN+rVV10": 0.44, "rev-vdW-DF2": 0.49, "r²SCAN+rVV10 with spin–orbit coupling": 0.51}, "below_the_conduction_band_eV": {"HSE06": 1.25, "screened hybrid": 1.49, "r²SCAN+rVV10": 1.03, "rev-vdW-DF2": 0.96, "r²SCAN+rVV10 with spin–orbit coupling": 0.92}}], "agreement_of_the_methods": "HSE06, r²SCAN+rVV10 and rev-vdW-DF2 agree on the sign of the formation energy from the elements, and span 0.14 eV, or 5% of the largest. HSE06, screened hybrid, r²SCAN+rVV10 and rev-vdW-DF2 agree on its charge at mid-gap. From the vacuum, the 4 functionals' (0/-1) levels span 0.03 eV, or 2% of HSE06's gap.", "states": [{"charge": 0, "method": "HSE06", "net_spin_μB": 1, "structure": "One Sb lies 0.53 Å outwards from a site of S, with 3 W at 2.76 and 2.80 (×2) Å.", "largest_moments_μB": ["Sb 0.23", "W 0.21", "W 0.18", "W 0.06", "W 0.05"], "Bader_charges_e": ["Sb +0.14"], "one_electron_levels_in_the_gap_eV": {"HSE06": ["0.46: down, empty, 51% on W, 28% on S, 22% on Sb"], "r²SCAN+rVV10 with spin–orbit coupling": ["0.19: empty"]}, "nearest_atoms": ["Sb 0.00 0.00 2.08", "W -0.08 -1.89 0.01", "W -1.68 0.87 0.01", "W 1.61 0.92 0.04", "S -0.03 -0.02 -1.47", "S 1.57 -2.80 1.54", "S -1.64 2.75 1.55", "S -1.67 -2.83 1.55", "S -3.29 -0.04 1.55", "S 1.60 2.79 1.56", "S 3.23 -0.02 1.56"]}, {"charge": -1, "method": "HSE06", "net_spin_μB": 0, "structure": "One Sb lies 0.47 Å outwards from a site of S, with 3 W at 2.75 Å.", "Bader_charges_e": ["Sb +0.03"], "one_electron_levels_in_the_gap_eV": {"HSE06": ["0.06 (×2): filled, 59% on W, 28% on S, 13% on Sb"], "r²SCAN+rVV10 with spin–orbit coupling": ["0.07 (×2): filled", "0.19 (×2): filled"]}, "charge_correction_eV": 0.75, "nearest_atoms": ["Sb 0.00 0.00 2.04", "W 0.00 -1.90 0.05", "W -1.65 0.95 0.05", "W 1.65 0.95 0.05", "S 0.00 0.00 -1.43", "S -1.63 2.82 1.56", "S 1.63 -2.82 1.56", "S 3.25 0.00 1.56", "S 1.63 2.82 1.56", "S -3.25 0.00 1.56", "S -1.63 -2.82 1.56"]}], "run_times": ["r²SCAN+rVV10 single point in our DFT code (48 atoms): 14 s on 4 vCPUs (AMD EPYC).", "r²SCAN+rVV10 rough relaxations of the search, up to eight in turn, in our DFT code, 14 runs (48 atoms): 20 to 1,613 s each on 4 vCPUs (AMD EPYC 9755).", "relaxations with a learned potential, and not DFT (48 atoms): 4 s on one shared H100.", "r²SCAN+rVV10 single point in our DFT code, 4 runs (108 atoms): 24 to 74 s each on 16 vCPUs (AMD EPYC, Intel Xeon 6975P-C).", "r²SCAN+rVV10 relaxation in our DFT code, 7 runs (108 atoms): 56 to 223 s each on 16 vCPUs (AMD EPYC 9755, Intel Xeon 6975P-C).", "HSE06 single point in our DFT code (108 atoms): 12 s on one H200.", "HSE06 relaxation in our DFT code, 3 runs (108 atoms): 21 to 33 s each on one H100.", "HSE06 search for a lower electronic state in our DFT code, 2 runs (108 atoms): 36 to 37 s each on one H100.", "r²SCAN+rVV10 search for a lower electronic state in our DFT code, 2 runs (108 atoms): 338 to 388 s each on 16 vCPUs (AMD EPYC 9755).", "screened hybrid single point in our DFT code (108 atoms): 218 s on 32 vCPUs (AMD EPYC).", "screened hybrid single point with a search for a lower electronic state in our DFT code, 2 runs (108 atoms): 33 to 83 s each on one H100.", "rev-vdW-DF2 single point in our DFT code (108 atoms): 20 s on 16 vCPUs (AMD EPYC).", "rev-vdW-DF2 relaxation with a search for a lower electronic state in our DFT code, 2 runs (108 atoms): 78 to 251 s each on 16 vCPUs (AMD EPYC 9755).", "r²SCAN+rVV10 spin–orbit single point in our DFT code (108 atoms): 127 s on 32 vCPUs (Intel Xeon).", "r²SCAN+rVV10 spin–orbit single point with a search for a lower electronic state in our DFT code, 2 runs (108 atoms): 21 to 30 s each on one H100."]}